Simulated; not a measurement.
{"material": "amorphous SiO₂/largely crystalline HfO₂ with an oxide layer of 75% Rb and 25% Ge", "family": "dipole layers between amorphous silica and largely crystalline hafnia", "design": {"dopant": "Rb", "codopant": "Ge", "share": 25}, "added_cations_1e14_per_cm2": {"Ge": 1.81, "Rb": 5.44}, "method": "Learned potentials made this structure. NEP89 quenched the two films, and PET-MAD relaxed them, and then, with every mass set to 25 u, melted the middle of the stack at 5000 K, held it at 3200 K for 4.5 ps, cooled it to 1400 K in 9 ps and then to 100 K, and relaxed it. r²SCAN at 500 eV (PAW, Γ point, dipole correction) then relaxed it for up to 12 steps, towards 0.12 eV/Å. Atoms tagged 0 stayed where the potentials put them, and those tagged 2 moved as one body. The undoped stacks' and crystalline oxides' values were calculated beforehand in the DFT code, with the same PAW files. A threshold shift is the vacuum step of a blank, which is the same stack with a layer of HfO₂, less this stack's.", "check_against_measurements": "This method missed its check: for six elements, differences between mean shifts were 0.32 V off, where 0.25 was allowed and predicting no change gives 0.44. That supports a large change's direction, and not its size. The other quantities are unchecked. No measured shift was compared for Ge. No measured shift was compared for Rb.", "limits": "There is no silicon channel, gate metal or fixed charge, and the layer was put at the interface by hand. The potentials have no explicit long-range electrostatics. PET-MAD's energies favour large dipoles more than r²SCAN's do, so it probably exaggerates differences between layers. The slab's free faces can set its gap. The melt's height is fixed by an assumed volume for each oxide, which the added thickness mostly repeats.", "note": "This is one small glass. Its step scatters from glass to glass by 0.6 to 1.2 V, depending on the layer, so only the mean of many is a prediction. A state's shares are as the DFT code divides it among the atoms, and another division would give other shares.", "zero_of_the_shifts": "The blank only adds HfO₂ to HfO₂, which should shift nothing, yet its vacuum step lies 0.26 ± 0.05 V from that of the stack with no layer, for an unknown cause. So the zero of these shifts is unsure by about that much, and those from the blank were mostly more negative than the measured ones.", "threshold_shift_of_all_cells_V": {"mean": -1.638, "standard_error": 0.102, "cells": 123, "mean_from_the_stack_with_no_layer": -1.373}, "r2SCAN": {"vacuum_step_hafnia_less_silica_eV": -0.918, "slab_gap_eV": 3.747, "highest_filled_state_shares": {"O": 0.93, "Si": 0.05, "Hf": 0.0, "Rb": 0.02, "Ge": 0.0}, "lowest_empty_state_shares": {"O": 0.49, "Si": 0.04, "Hf": 0.2, "Rb": 0.25, "Ge": 0.02}, "threshold_shift_V": -1.085, "largest_force_left_eV_per_angstrom": 0.103, "dopants": {"Ge": {"effective_coordination_number": 3.9, "oxygen_bond_angstrom": 1.759, "share_of_its_oxygens_on_Si": 0.12, "share_of_its_oxygens_on_Hf": 0.75}, "Rb": {"effective_coordination_number": 5.57, "oxygen_bond_angstrom": 2.946, "share_of_its_oxygens_on_Si": 0.58, "share_of_its_oxygens_on_Hf": 0.38}}, "Si_O_Si_bridges": 45, "oxygens_on_one_Si": 5, "O_O_bonds": 0}, "structure_from_the_learned_potentials": {"cell_angstrom": [10.5, 10.5, 30.0], "elements": "O O Si O Si Si Si O O O O Si O O O O O O O Si O Si O Si O Si Si O O Si O Si O O O O O Si O O Si O Si Si O O Si O O O O Si Si O O O Si O Si O O O O O O O O Si O Si Si O Hf O O Hf O Hf O O Hf O Hf O O O O O Hf Hf O O Hf O O O O Hf O O Hf O O O O O O O Hf Hf O O O O Hf O Hf O Hf Hf O O Hf Hf Hf O O Hf O O Hf O Hf O O O O Hf O Hf O O O O Rb O Rb Rb Rb Ge O Ge O Rb O Rb O O O", "tags": "011100011011011010010101011011011011110001000101111110110001100010011101221111111222212112211211212112111122122121222221122211212222211122112121111111111111111", "positions_angstrom": [[1.367, 3.552, 9.207], [1.202, 4.546, 11.671], [6.845, 4.957, 9.74], [4.89, 4.135, 12.138], [2.68, 0.043, 7.412], [1.785, 3.06, 7.711], [7.221, 2.867, 6.096], [5.894, 6.035, 10.487], [8.951, 8.888, 11.084], [1.906, 1.447, 7.644], [6.368, 8.76, 11.443], [4.878, 8.38, 12.007], [5.672, 4.278, 8.799], [0.12, 8.369, 14.251], [3.31, 5.296, 10.461], [3.459, 10.0, 8.758], [3.178, 3.034, 13.627], [0.466, 3.497, 6.786], [2.461, 7.602, 8.738], [1.987, 2.594, 14.592], [6.526, 1.433, 5.695], [1.119, 7.591, 13.342], [8.234, 2.994, 7.448], [7.547, 9.656, 10.753], [9.153, 5.465, 6.718], [4.648, 5.561, 11.39], [7.745, 1.114, 13.023], [6.089, 9.77, 6.929], [9.184, 0.626, 13.655], [4.978, 0.39, 13.706], [8.081, 5.749, 9.036], [0.077, 9.037, 11.054], [0.048, 2.275, 12.175], [5.876, 3.805, 6.309], [1.259, 1.142, 14.243], [0.759, 7.719, 11.743], [6.963, 5.304, 13.389], [2.217, 4.062, 10.513], [10.291, 7.312, 8.031], [7.688, 7.738, 7.506], [4.943, 3.433, 7.619], [6.624, 0.378, 13.942], [8.811, 6.591, 7.839], [9.366, 3.856, 6.566], [3.839, 0.305, 6.264], [3.756, 8.604, 10.878], [5.399, 0.698, 6.661], [3.036, 2.73, 10.986], [9.338, 4.618, 12.701], [4.645, 6.829, 12.425], [2.345, 6.839, 13.884], [0.203, 3.81, 12.693], [7.732, 4.24, 12.553], [5.242, 8.067, 8.719], [7.469, 4.042, 10.919], [2.333, 2.778, 16.171], [3.756, 8.474, 9.29], [8.5, 3.417, 5.176], [6.584, 8.789, 8.096], [4.822, 1.387, 12.384], [0.774, 3.669, 14.232], [1.533, 9.385, 7.115], [3.312, 3.668, 7.409], [7.314, 9.8, 9.145], [7.631, 0.598, 11.48], [0.505, 9.265, 9.508], [5.182, 1.82, 7.851], [0.162, 0.902, 13.028], [7.606, 2.701, 13.167], [4.019, 2.773, 12.27], [1.046, 8.33, 8.294], [0.587, 10.273, 11.971], [8.364, 9.618, 23.289], [4.866, 0.554, 24.817], [6.73, 3.914, 19.155], [1.37, 0.013, 19.622], [1.36, 1.507, 21.027], [5.001, 5.302, 19.342], [8.347, 6.765, 21.04], [6.572, 1.108, 19.254], [10.134, 2.658, 20.685], [10.111, 5.486, 23.008], [1.359, 4.367, 23.293], [3.114, 0.23, 23.005], [3.112, 5.478, 22.998], [9.969, 3.985, 19.162], [10.114, 0.235, 22.997], [2.523, 3.623, 18.981], [1.206, 5.336, 19.42], [6.613, 6.954, 24.39], [1.361, 0.552, 24.818], [4.939, 6.774, 20.873], [4.774, 0.025, 19.429], [1.359, 2.994, 24.768], [3.137, 6.217, 19.27], [10.226, 1.233, 19.093], [4.858, 2.996, 24.771], [8.342, 5.276, 19.632], [3.111, 2.952, 22.811], [6.848, 7.997, 16.228], [6.593, 2.577, 20.678], [8.36, 5.806, 24.824], [4.917, 9.294, 21.07], [1.308, 6.825, 20.871], [1.326, 9.319, 21.209], [1.327, 4.093, 21.135], [10.112, 8.209, 22.811], [6.612, 8.207, 22.807], [6.643, 7.875, 20.704], [10.113, 6.956, 24.396], [4.862, 5.804, 24.813], [6.687, 6.416, 19.101], [10.114, 2.959, 22.81], [8.36, 4.063, 21.213], [3.113, 6.951, 24.386], [3.112, 8.203, 22.802], [10.114, 1.702, 24.391], [6.614, 0.235, 23.0], [6.613, 1.7, 24.395], [3.064, 2.613, 20.687], [6.833, 9.053, 19.082], [8.364, 0.552, 24.817], [1.362, 9.617, 23.289], [3.113, 1.701, 24.396], [10.081, 7.928, 20.699], [4.758, 4.068, 20.955], [8.362, 8.248, 24.763], [3.133, 7.782, 20.674], [4.862, 8.246, 24.76], [8.364, 2.994, 24.765], [4.862, 4.363, 23.292], [6.613, 5.482, 23.001], [8.363, 4.369, 23.295], [9.971, 6.49, 19.134], [10.208, 9.237, 19.156], [3.072, 1.123, 19.148], [1.365, 8.246, 24.762], [4.864, 9.617, 23.289], [4.796, 1.552, 20.932], [8.451, 0.082, 19.391], [1.365, 5.805, 24.819], [8.41, 1.571, 20.861], [6.608, 2.956, 22.814], [2.981, 9.126, 19.19], [5.902, 2.223, 16.506], [8.111, 10.438, 17.328], [7.961, 7.789, 13.707], [2.954, 9.136, 15.924], [4.976, 6.066, 15.03], [6.706, 9.334, 17.241], [8.388, 9.339, 21.108], [2.735, 4.121, 17.278], [4.14, 0.845, 14.93], [9.766, 7.758, 16.719], [4.61, 9.328, 13.28], [9.806, 2.458, 16.613], [1.437, 5.266, 17.305], [4.421, 4.576, 17.375], [5.141, 10.122, 17.442]]}, "structure_after_r2SCAN": {"cell_angstrom": [10.5, 10.5, 30.0], "elements": "O O Si O Si Si Si O O O O Si O O O O O O O Si O Si O Si O Si Si O O Si O Si O O O O O Si O O Si O Si Si O O Si O O O O Si Si O O O Si O Si O O O O O O O O Si O Si Si O Hf O O Hf O Hf O O Hf O Hf O O O O O Hf Hf O O Hf O O O O Hf O O Hf O O O O O O O Hf Hf O O O O Hf O Hf O Hf Hf O O Hf Hf Hf O O Hf O O Hf O Hf O O O O Hf O Hf O O O O Rb O Rb Rb Rb Ge O Ge O Rb O Rb O O O", "tags": "011100011011011010010101011011011011110001000101111110110001100010011101221111111222212112211211212112111122122121222221122211212222211122112121111111111111111", "positions_angstrom": [[1.367, 3.552, 9.207], [1.052, 4.575, 11.64], [6.831, 4.961, 9.746], [4.779, 4.069, 12.206], [2.68, 0.043, 7.412], [1.785, 3.06, 7.711], [7.221, 2.867, 6.096], [5.842, 5.987, 10.52], [8.879, 8.837, 11.047], [1.906, 1.447, 7.644], [6.312, 8.705, 11.43], [4.825, 8.323, 12.013], [5.672, 4.278, 8.799], [-0.176, 8.1, 14.287], [3.269, 5.226, 10.5], [3.459, 10.0, 8.758], [3.119, 2.996, 13.829], [0.466, 3.497, 6.786], [2.461, 7.602, 8.738], [1.794, 2.511, 14.608], [6.526, 1.433, 5.695], [0.877, 7.435, 13.352], [8.234, 2.994, 7.448], [7.484, 9.621, 10.759], [9.153, 5.465, 6.718], [4.604, 5.499, 11.439], [7.625, 1.107, 13.028], [6.089, 9.77, 6.929], [9.079, 0.638, 13.645], [4.891, 0.309, 13.774], [8.081, 5.749, 9.036], [-0.002, 9.0, 11.028], [-0.116, 2.293, 12.108], [5.876, 3.805, 6.309], [1.156, 1.079, 14.105], [0.65, 7.694, 11.749], [6.825, 5.305, 13.34], [2.134, 4.043, 10.566], [10.291, 7.312, 8.031], [7.688, 7.738, 7.506], [4.943, 3.433, 7.619], [6.54, 0.357, 13.972], [8.811, 6.591, 7.839], [9.366, 3.856, 6.566], [3.839, 0.305, 6.264], [3.722, 8.58, 10.874], [5.399, 0.698, 6.661], [2.84, 2.697, 11.17], [9.226, 4.631, 12.745], [4.564, 6.784, 12.449], [2.142, 6.721, 13.858], [0.077, 3.811, 12.67], [7.633, 4.234, 12.556], [5.242, 8.067, 8.719], [7.44, 4.026, 10.912], [1.935, 2.438, 16.211], [3.756, 8.474, 9.29], [8.5, 3.417, 5.176], [6.584, 8.789, 8.096], [4.668, 1.342, 12.494], [0.664, 3.626, 14.19], [1.533, 9.385, 7.115], [3.312, 3.668, 7.409], [7.314, 9.8, 9.145], [7.533, 0.558, 11.496], [0.505, 9.265, 9.508], [5.182, 1.82, 7.851], [0.02, 0.913, 12.938], [7.481, 2.69, 13.144], [3.879, 2.736, 12.412], [1.046, 8.33, 8.294], [0.453, 10.266, 11.92], [7.63, 8.767, 23.522], [4.132, -0.298, 25.049], [5.981, 3.116, 19.435], [0.646, -0.795, 19.868], [0.646, 0.693, 21.259], [4.292, 4.534, 19.643], [7.624, 5.946, 21.288], [5.839, 0.285, 19.536], [9.41, 1.847, 20.912], [9.377, 4.635, 23.24], [0.625, 3.516, 23.526], [2.38, -0.621, 23.237], [2.378, 4.626, 23.231], [9.256, 3.188, 19.385], [9.38, -0.616, 23.229], [1.945, 2.906, 19.138], [0.471, 4.551, 19.666], [5.879, 6.102, 24.622], [0.627, -0.299, 25.05], [4.225, 5.984, 21.136], [4.013, -0.768, 19.64], [0.625, 2.143, 25.0], [2.408, 5.435, 19.562], [9.524, 0.449, 19.321], [4.124, 2.144, 25.004], [7.619, 4.478, 19.883], [2.377, 2.1, 23.044], [6.302, 7.419, 16.308], [5.854, 1.753, 20.933], [7.626, 4.955, 25.056], [4.218, 8.489, 21.27], [0.559, 6.008, 21.114], [0.6, 8.487, 21.438], [0.619, 3.262, 21.33], [9.378, 7.358, 23.043], [5.878, 7.356, 23.039], [5.935, 7.093, 20.913], [9.379, 6.105, 24.628], [4.129, 4.953, 25.045], [5.972, 5.629, 19.355], [9.38, 2.108, 23.042], [7.646, 3.236, 21.442], [2.38, 6.1, 24.618], [2.379, 7.352, 23.035], [9.38, 0.851, 24.624], [5.88, -0.617, 23.232], [5.88, 0.849, 24.627], [2.333, 1.827, 20.884], [6.211, 8.234, 19.247], [7.63, -0.299, 25.05], [0.629, 8.766, 23.521], [2.379, 0.849, 24.628], [9.342, 7.119, 20.923], [4.026, 3.248, 21.23], [7.628, 7.396, 24.995], [2.4, 6.981, 20.919], [4.128, 7.394, 24.993], [7.631, 2.143, 24.997], [4.128, 3.511, 23.525], [5.88, 4.631, 23.234], [7.629, 3.518, 23.527], [9.236, 5.701, 19.354], [9.488, 8.443, 19.385], [2.317, 0.347, 19.329], [0.631, 7.395, 24.994], [4.13, 8.765, 23.521], [4.031, 0.734, 21.143], [7.746, -0.704, 19.624], [0.631, 4.954, 25.051], [7.695, 0.758, 21.094], [5.874, 2.104, 23.046], [2.27, 8.34, 19.441], [5.471, 1.642, 16.994], [7.432, 9.796, 17.562], [7.628, 7.817, 13.902], [2.565, 9.04, 15.759], [4.604, 5.564, 15.045], [6.071, 8.64, 17.443], [7.65, 8.52, 21.339], [2.174, 3.628, 17.509], [4.052, 0.644, 15.034], [9.377, 6.906, 16.805], [4.571, 9.264, 13.285], [9.477, 1.629, 16.787], [0.742, 4.604, 17.558], [3.836, 4.111, 17.599], [4.475, 9.375, 17.657]]}, "run_times": ["melt and quench of 2 cells with the learned potential PET-MAD, 64 runs (159 atoms): 2,054 to 6,371 s each on 4 vCPUs (AMD EPYC, Intel Xeon).", "r²SCAN relaxation, 125 runs (159 atoms): 105 to 773 s each on 16 vCPUs (AMD EPYC, Intel Xeon).", "HSE06 single point, 4 runs (159 atoms): 440 to 1,208 s each on 16 vCPUs (AMD EPYC, Intel Xeon)."]}